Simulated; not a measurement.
{"formula": "Sc3Ir2Ag", "space_group": "P4/mmm", "property": "relaxed structure and formation energy", "method": {"name": "r²SCAN", "program": "our DFT code", "known_error": "On alloys and other crystals with few anions or none in our tests, it missed measured formation enthalpies by 0.05 eV per atom and volumes by 1.5% on average. Its competing phases and elements may have used any of our builds. Put on one zero, their energies agreed within 0.13 meV per atom in nine of ten, but about one magnetic run in fifty ended in another state."}, "notes": ["A learned potential took the relaxation's first steps, and DFT finished it. No distortion of lower symmetry was looked for, except any that an order of spins or orbitals brings, so the crystal may be unstable against one.", "The values with spin–orbit coupling rest on a further run, with no atom moved. All the others leave it out. In our tests on six compounds, our DFT code and VASP differed by 0.01 eV per atom on average in the coupling's effect on the formation energy.", "The hull is built from a list of measured and predicted phases of these elements, in the same method. Most of those were relaxed by a learned potential and then loosely by DFT, which in a few left the potential's cell as it was.", "In our tests the cohesive energies of 22 transition metals missed by 0.4 eV per atom on average, and a compound carries its elements' errors in proportion.", "The states at the Fermi level are averaged over about 0.1 eV.", "A label such as Sc1 counts that element's sites, in the structure's order.", "The formation energy is relative to hcp Sc (ferromagnetic in r²SCAN, unlike the real metal; the moments lower that metal by about 40 meV per Sc atom), fcc Ir and fcc Ag.", "Our list of phases has no other structure of this formula, so none was compared."], "values": {"formation_energy_eV_per_atom": -0.861, "energy_above_hull_meV_per_atom": 0, "cohesive_energy_eV_per_atom": 5.73, "band_gap_eV": 0.0, "states_at_fermi_level_per_eV_per_atom": 0.43, "unenhanced_sommerfeld_coefficient_mJ_per_K2_per_mol_of_atoms": 1.02, "density_g_per_cm3": 9.8, "volume_Å3_per_atom": 17.71, "magnetic_order": "none", "formation_energy_with_spin_orbit_eV_per_atom": -0.851, "band_gap_with_spin_orbit_eV": 0.0, "states_at_fermi_level_with_spin_orbit_per_eV_per_atom": 0.4, "dimensions_of_bonding": 3, "is_polar": false, "nearest_neighbours_Å": {"Sc–Ir": 2.76, "Sc–Ag": 3.0}, "neighbours": {"Sc1": "8 Ir at 2.81 Å and 6 Sc (4 at 3.17 and 2 at 3.29 Å)", "Sc2": "4 Ir at 2.76 Å, 4 Ag at 3.00 Å and 5 Sc (4 at 3.17 and 1 at 3.29 Å)", "Ir": "8 Sc (4 at 2.76 and 4 at 2.81 Å) and 4 Ir at 3.17 Å", "Ag": "8 Sc at 3.00 Å and 4 Ag at 3.17 Å"}, "shortest_distances_of_other_pairs_Å": {"Ir–Ag": 3.6}, "lowest_mixture_of_other_formulas": [{"formula": "Sc4Ir3Ag", "space_group": "P4/mmm", "share_of_atoms": 0.842, "formation_energy_eV_per_atom": -0.931, "structure_is_by_analogy": true}, {"formula": "ScAg2", "space_group": "I4/mmm", "share_of_atoms": 0.092, "formation_energy_eV_per_atom": -0.292, "structure_is_from": "the Materials Project"}, {"formula": "Sc11Ir4", "space_group": "Fm-3m", "share_of_atoms": 0.066, "formation_energy_eV_per_atom": -0.746, "structure_is_from": "the Materials Project"}], "energy_above_that_mixture_meV_per_atom": -2}, "structure": {"cell": {"a": 3.172, "c": 10.565}, "sites": [["Sc", "1a", 0, 0, 0], ["Sc", "2g", 0, 0, 0.3119], ["Ir", "2h", 0.5, 0.5, 0.1597], ["Ag", "1d", 0.5, 0.5, 0.5]], "relaxed_in": "r²SCAN", "before_relaxation": {"source": "a guess, made by putting other elements into another crystal's structure, and relaxing or resizing it with learned potentials", "space_group": "P4/mmm", "cell": {"a": 3.194, "c": 10.459}, "sites": [["Sc", "1a", 0, 0, 0], ["Sc", "2g", 0, 0, 0.3133], ["Ir", "2h", 0.5, 0.5, 0.1616], ["Ag", "1d", 0.5, 0.5, 0.5]]}}, "notes_on_the_results": {"notes": ["The relaxed crystal is itself among the listed phases, one built by analogy with a form of Sc₃Ir₂Hg.", "No lower state came from starting with parallel or opposed spins."]}, "run_times": {"relaxation_and_ground_state": ["The learned potential PET-MAD, first guess at the structure, which DFT may not use (6 atoms): 8 s on 4 vCPUs (AMD EPYC).", "Our DFT code, r²SCAN single point, 11 runs: from 7 s (6 atoms, 288 k-points, light settings) to 22 s (12 atoms, 144 k-points, spin-polarised, light settings) on 4 vCPUs (AMD EPYC), summing to 2.4 min.", "Our DFT code, r²SCAN relaxation (6 atoms, 384 k-points, 5 steps): 14 s on 4 vCPUs (AMD EPYC).", "Our DFT code, r²SCAN relaxation (6 atoms, 864 k-points, 4 steps): 9 s on 16 vCPUs (AMD EPYC).", "Our DFT code, r²SCAN single point with band energies (6 atoms, 432 k-points, bands at 207 k-points): 17 s on 4 vCPUs (AMD EPYC).", "Our DFT code, r²SCAN single point with density of states (6 atoms, 243 k-points, 1,944-point k-mesh for the density of states): 11 s on 4 vCPUs (AMD EPYC).", "Our DFT code, r²SCAN+SOC single point with density of states (6 atoms, 243 k-points, 1,944-point k-mesh for the density of states): 15 s on 16 vCPUs (AMD EPYC).", "Together these used 19 vCPU-minutes."]}}